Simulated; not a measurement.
{"formula": "K3NdHo2Te6", "space_group": "C2/m", "property": "relaxed structure and formation energy", "method": {"name": "r²SCAN+rVV10", "program": "our DFT code"}, "notes": ["A learned potential took the relaxation's first steps, and DFT finished it. No distortion of lower symmetry was looked for, except any that an order of spins or orbitals brings, so the crystal may be unstable against one.", "The values with spin–orbit coupling rest on a further run, with no atom moved. All the others leave it out. In our tests on six compounds, our DFT code and VASP differed by 0.01 eV per atom on average in the coupling's effect on the formation energy.", "The hull is built from a list of measured and predicted phases of these elements, in the same method. Most of those were relaxed by a learned potential and then loosely by DFT, which in a few left the potential's cell as it was.", "A label such as K1 counts that element's sites, in the structure's order.", "The formation energy is relative to bcc K, double hcp Nd, hcp Ho (taken without spin, though weak 5d moments would lower that metal by about 20 meV per atom in r²SCAN with 4f frozen) and trigonal Te.", "Our list of phases has no other structure of this formula, so none was compared.", "Nd and Ho are calculated as trivalent, with their 4f electrons held in the core, so those moments and levels are left out. Their PAW files are pslibrary's, regenerated with an added f projector that was set by agreement with VASP.", "Holding 4f in the core leaves false steps in formation energy from one lanthanide to the next. The energy above the hull mostly cancels these steps. A frozen 4f shell overstates the lanthanides' contraction. In our r²SCAN tests against measured cells, insulators' volumes were typically 2% too large with Pr or Nd and 1 to 2% too small with Dy to Tm, against 0.5% too large with Y, La or Lu.", "The gap in r²SCAN+rVV10 is typically 20 to 30% too narrow, by our tests.", "With spin–orbit coupling a gap in r²SCAN+rVV10 is usually too narrow, so it needn't be nearer the real one than the gap without.", "Its values with spin–orbit coupling are our DFT code's without it, plus the changes that VASP finds in r²SCAN, since our DFT code can't add it with our PAW files that hold 4f electrons in the core."], "structure": {"cell": {"a": 7.769, "b": 13.456, "c": 8.507, "beta": 107.74}, "sites": [["K", "2a", 0, 0, 0], ["K", "4g", 0, 0.3363, 0], ["Nd", "2d", 0, 0.5, 0.5], ["Ho", "4h", 0, 0.1671, 0.5], ["Te", "4i", 0.2286, 0, 0.7122], ["Te", "8j", 0.2423, 0.329, 0.7134]], "relaxed_in": "r²SCAN+rVV10", "before_relaxation": {"source": "a calculated one from the Alexandria database", "space_group": "C2/m", "cell": {"a": 7.841, "b": 13.583, "c": 8.655, "beta": 107.6}, "sites": [["K", "2a", 0, 0, 0], ["K", "4g", 0, 0.3355, 0], ["Nd", "2d", 0, 0.5, 0.5], ["Ho", "4h", 0, 0.167, 0.5], ["Te", "4i", 0.228, 0, 0.7094], ["Te", "8j", 0.241, 0.3292, 0.7101]]}}, "values": {"formation_energy_eV_per_atom": -1.654, "energy_above_hull_meV_per_atom": 3, "band_gap_eV": 1.54, "gap_is_direct": false, "least_direct_gap_eV": 2.15, "density_g_per_cm3": 5.32, "volume_Å3_per_atom": 35.29, "magnetic_order_without_4f_moments": "none", "formation_energy_with_spin_orbit_eV_per_atom": -1.64, "band_gap_with_spin_orbit_eV": 1.24, "least_direct_gap_with_spin_orbit_eV": 2.02, "dimensions_of_bonding": 3, "is_polar": false, "nearest_neighbours_Å": {"Ho–Te": 3.08, "Nd–Te": 3.17, "K–Te": 3.43}, "neighbours": {"K1": "6 Te (2 at 3.43 and 4 at 3.50 Å) [KTe₆ octahedron, angles 79 to 101°]", "K2": "6 Te (2 at 3.45, 2 at 3.49 and 2 at 3.51 Å) [KTe₆ octahedron, angles 79 to 102°]", "Nd": "6 Te at 3.17 Å [NdTe₆ octahedron, angles 87 to 93°]", "Ho": "6 Te (4 at 3.08 and 2 at 3.09 Å) [HoTe₆ octahedron]", "Te1": "2 Ho at 3.08 Å, 1 Nd at 3.17 Å and 3 K (1 at 3.43 and 2 at 3.49 Å)", "Te2": "2 Ho at 3.08 and 3.09 Å, 1 Nd at 3.17 Å and 3 K (1 at 3.45, 1 at 3.50 and 1 at 3.51 Å)"}, "lowest_mixture_of_other_formulas": [{"formula": "KHoTe2", "space_group": "R-3m", "share_of_atoms": 0.667, "formation_energy_eV_per_atom": -1.648, "structure_is_by_analogy": true}, {"formula": "KNdTe2", "space_group": "R-3m", "share_of_atoms": 0.333, "formation_energy_eV_per_atom": -1.675, "structure_is_from": "the Materials Project"}], "energy_above_that_mixture_meV_per_atom": 3}, "notes_on_the_results": {"notes": ["Through its 6 Te, Nd shares edges with 6 Ho. Through its 6 Te, Ho shares edges with 3 Nd and 3 Ho. That count leaves out K.", "No moments survive from a start with parallel spins.", "The band gap is indirect, from Γ to the zone-boundary point k = (0, 1, 0). The least direct gap lies at a point near k = (0, 0.84, 0). Here k is in the reciprocal axes of the conventional cell.", "In VASP's r²SCAN, the gap with spin–orbit coupling is 1.28 eV, against 1.58 eV without it. Its band edges weren't searched for again with spin–orbit coupling, so its gap with that may be too wide."], "on_the_method": {"known_error": "On compounds with a large volume per atom in our tests, it missed measured formation enthalpies by 0.06 eV per atom and volumes by 1.7% on average. Its competing phases and elements may have used any of our builds. Put on one zero, their energies agreed within 0.13 meV per atom in nine of ten, but about one magnetic run in fifty ended in another state."}}, "run_times": {"relaxation_and_ground_state": ["The learned potential PET-OMat, first guess at the structure, which DFT may not use (12 atoms): 7 s on 4 vCPUs (Intel Xeon).", "Our DFT code, r²SCAN+rVV10 single point (12 atoms, 3×3×3 k-mesh, spin-polarised): 54 s on 4 vCPUs (Intel Xeon).", "Our DFT code, r²SCAN+rVV10 relaxation, 2 runs (12 atoms): 7 s (3×3×3 k-mesh, 5 steps) and 14 s (100 k-points, 2 steps) on 16 vCPUs.", "Our DFT code, r²SCAN+rVV10 single point with band energies, 3 runs (12 atoms, 3×3×3 k-mesh): from 9 s (bands at 52 k-points) to 19 s (bands at 31 k-points) on 16 vCPUs, summing to 42 s."]}}